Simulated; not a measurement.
{"series": "Ir(cyclo[C(CH2)CHCHCHCH])* → Ir* + cyclo[C(CH2)CHCHCHCH]*, on the clean faces of conductors", "what_changes": "the face", "about": "These values are gathered from the members' own records, and the series may have further members that aren't given here. A pair of members is compared in the methods that have both. The methods disagree on it if two put it in opposite orders, each by more than any stated margin, and it's otherwise too close to tell if one is within that margin. Signs are counted likewise. A percentage is null where the mean size is within the margin. Agreement between methods doesn't show that they're right.", "quantities": [{"quantity": "the reaction's energy, in eV", "methods_and_checks": ["Plane-wave PAW DFT. rev-vdW-DF2 made the structures and vibrations, from starts that learned potentials proposed, and r²SCAN+rVV10, optB88-vdW and RPBE are single points on those structures. optB88-vdW is close kin to rev-vdW-DF2, so their agreement shows little, and RPBE has no dispersion, so it binds large fragments too weakly. A star marks what is adsorbed. Each fragment is alone in its cell on a clean face, where a film that grows is crowded and rough. Energies are electronic, with no zero-point energy unless they say so. Against 9 binding energies of H, O and small molecules on Ru, Rh and Ir, derived from measurements, the mean absolute error was 0.33 eV (29% of the mean size) in rev-vdW-DF2, 0.49 (43%) in r²SCAN+rVV10, 0.33 (29%) in optB88-vdW and 0.29 (25%) in RPBE. In rev-vdW-DF2, all of them were too strong. RPBE's error is mostly that of NH₃ and two alkanes, which it binds too weakly or not at all. In rev-vdW-DF2, 7 differences between them of over 0.2 eV (0.61 on average) were 25% off, and 100% had the right sign. So rev-vdW-DF2 missed our pass mark (0.2 eV and 25%, with differences under 50% off and 85% right in sign). Trends between faces are barely tested. No measured case had a halogen, a precursor or a large ligand, or was on Mo or a compound. In all 26 whole reactions that were checked against tabulated enthalpies (of metal halides, carbonyls and RuO₄), all four methods put the way from the gaseous precursor to the film too far uphill, by a mean 1.6 to 1.9 eV a molecule (47% to 57% of the mean size). Their spread doesn't show this error, and how it's shared among the steps is unknown."], "members": [{"member": "Ir(100)", "note": "Ir(cyclo[C(CH2)CHCHCHCH])* has a ring that lies on the slab, and holds its Ir by only one carbon, so it's well on the way to splitting.", "rev-vdW-DF2": 0.02, "r²SCAN+rVV10": 0.04, "optB88-vdW": -0.03, "RPBE": 0.0}, {"member": "Ir(111)", "rev-vdW-DF2": 0.07, "r²SCAN+rVV10": 0.05, "optB88-vdW": 0.14, "RPBE": 0.63}, {"member": "Ir(211)", "note": "Ir(cyclo[C(CH2)CHCHCHCH])* has a ring that lies on the slab, and holds its Ir by only one carbon, so it's well on the way to splitting.", "rev-vdW-DF2": 0.44, "r²SCAN+rVV10": 0.45, "optB88-vdW": 0.39, "RPBE": 0.45}], "agreement": {"margin": 0.05, "all methods but RPBE": {"on_each_member's_sign": {"agree": 1, "disagree": 0, "too_close_to_tell": 2}, "on_each_pair's_order": {"agree": 2, "disagree": 0, "too_close_to_tell": 1}}, "all methods": {"on_each_member's_sign": {"agree": 1, "disagree": 0, "too_close_to_tell": 2}, "on_each_pair's_order": {"agree": 1, "disagree": 1, "too_close_to_tell": 1}}, "r²SCAN+rVV10 against rev-vdW-DF2": {"on_each_member's_sign": {"agree": 1, "disagree": 0, "too_close_to_tell": 2}, "on_each_pair's_order": {"agree": 2, "disagree": 0, "too_close_to_tell": 1}, "mean_difference": 0.00333, "mean_absolute_difference_as_percent_of_the_mean_size": 9.4, "mean_absolute_difference_in_changes_between_members_as_percent_of_their_mean_size": 9.5}, "optB88-vdW against rev-vdW-DF2": {"on_each_member's_sign": {"agree": 2, "disagree": 0, "too_close_to_tell": 1}, "on_each_pair's_order": {"agree": 2, "disagree": 0, "too_close_to_tell": 1}, "mean_difference": -0.01, "mean_absolute_difference_as_percent_of_the_mean_size": 32.1, "mean_absolute_difference_in_changes_between_members_as_percent_of_their_mean_size": 28.6}, "RPBE against rev-vdW-DF2": {"on_each_member's_sign": {"agree": 2, "disagree": 0, "too_close_to_tell": 1}, "on_each_pair's_order": {"agree": 1, "disagree": 1, "too_close_to_tell": 1}, "mean_difference": 0.183, "mean_absolute_difference_as_percent_of_the_mean_size": 111.3, "mean_absolute_difference_in_changes_between_members_as_percent_of_their_mean_size": 138.1}}}, {"quantity": "the barrier, as the rise from the reactants to the highest of them, the top and the products, in eV", "methods_and_checks": ["Plane-wave PAW DFT. rev-vdW-DF2 made the structures and vibrations, from starts that learned potentials proposed, and r²SCAN+rVV10, optB88-vdW and RPBE are single points on those structures. optB88-vdW is close kin to rev-vdW-DF2, so their agreement shows little, and RPBE has no dispersion, so it binds large fragments too weakly. A star marks what is adsorbed. Each fragment is alone in its cell on a clean face, where a film that grows is crowded and rough. Energies are electronic, with no zero-point energy unless they say so. Against 15 barriers of small molecules on Ru, Rh, Ir and NiAl, derived from measurements (three are those of functionals that match molecular beams, one of them RPBE), the mean absolute error was 0.41 eV (46% of the mean size) in rev-vdW-DF2, 0.50 (55%) in r²SCAN+rVV10, 0.35 (39%) in optB88-vdW and 0.16 (18%) in RPBE. On average rev-vdW-DF2 put the 7 from the gas 0.56 eV (77%) too low, the 5 splittings on the surface 0.29 eV (31%) too low and the 3 recombinations 0.28 eV (22%) too high. In rev-vdW-DF2, 29 differences between them of over 0.2 eV (0.87 on average) were 58% off, and 86% had the right sign. So rev-vdW-DF2 missed our pass mark (0.2 eV and 25%, with differences under 50% off and 85% right in sign). RPBE met it. Trends between faces are barely tested. No measured case had a halogen, a precursor or a large ligand, or was on Mo or a silicide. In all 26 whole reactions that were checked against tabulated enthalpies (of metal halides, carbonyls and RuO₄), all four methods put the way from the gaseous precursor to the film too far uphill, by a mean 1.6 to 1.9 eV a molecule (47% to 57% of the mean size). Their spread doesn't show this error, and how it's shared among the steps is unknown."], "members": [{"member": "Ir(100)", "note": "Ir(cyclo[C(CH2)CHCHCHCH])* has a ring that lies on the slab, and holds its Ir by only one carbon, so it's well on the way to splitting.", "rev-vdW-DF2": 1.48, "r²SCAN+rVV10": 1.49, "optB88-vdW": 1.45, "RPBE": 1.56}, {"member": "Ir(111)", "rev-vdW-DF2": 1.01, "r²SCAN+rVV10": 1.06, "optB88-vdW": 1.14, "RPBE": 1.66}, {"member": "Ir(211)", "note": "Ir(cyclo[C(CH2)CHCHCHCH])* has a ring that lies on the slab, and holds its Ir by only one carbon, so it's well on the way to splitting.", "rev-vdW-DF2": 1.07, "r²SCAN+rVV10": 1.15, "optB88-vdW": 1.08, "RPBE": 1.22}], "agreement": {"margin": 0.05, "all methods but RPBE": {"on_each_member's_sign": {"agree": 3, "disagree": 0}, "on_each_pair's_order": {"agree": 2, "disagree": 1}}, "all methods": {"on_each_member's_sign": {"agree": 3, "disagree": 0}, "on_each_pair's_order": {"agree": 1, "disagree": 2}}, "r²SCAN+rVV10 against rev-vdW-DF2": {"on_each_member's_sign": {"agree": 3, "disagree": 0}, "on_each_pair's_order": {"agree": 3, "disagree": 0}, "mean_difference": 0.0467, "mean_absolute_difference_as_percent_of_the_mean_size": 3.9, "mean_absolute_difference_in_changes_between_members_as_percent_of_their_mean_size": 14.9}, "optB88-vdW against rev-vdW-DF2": {"on_each_member's_sign": {"agree": 3, "disagree": 0}, "on_each_pair's_order": {"agree": 2, "disagree": 1}, "mean_difference": 0.0367, "mean_absolute_difference_as_percent_of_the_mean_size": 4.8, "mean_absolute_difference_in_changes_between_members_as_percent_of_their_mean_size": 34.0}, "RPBE against rev-vdW-DF2": {"on_each_member's_sign": {"agree": 3, "disagree": 0}, "on_each_pair's_order": {"agree": 1, "disagree": 2}, "mean_difference": 0.293, "mean_absolute_difference_as_percent_of_the_mean_size": 24.7, "mean_absolute_difference_in_changes_between_members_as_percent_of_their_mean_size": 121.3}}}]}